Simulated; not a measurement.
{"formula": "Ca3TaN3", "space_group": "Cmcm", "property": "lattice thermal conductivity", "of": {"temperature_K": 300}, "method": {"name": "the phonons' Boltzmann equation with three-phonon, four-phonon and isotope scattering, and wave-like tunnelling between branches, on forces from r²SCAN", "program": "The DFT code, phono3py 4.13 and FourPhonon 1.3, with our own scripts for the force constants", "known_error": "In our test of r²SCAN near 300 K on 44 crystals that are bonded in three dimensions, it lay typically 13% above single crystals' measured values and 50% above polycrystals', and one in ten was off by a factor of 2."}, "notes": ["The crystal is taken as perfectly ordered, and any mixing of its elements on one kind of site, as in a solid solution, would usually lower the conductivity, and greatly if their masses differ widely.", "The conductivity is a mean over directions, for the perfect lattice as it is at 0 K, whether or not that survives to this temperature.", "The force constants were fitted to the forces in 100 randomly displaced supercells, with Born charges found by perturbation theory with r²SCAN.", "The strongest bonds set the cubic forces' share, which says little of a loosely held atom.", "The carriers' medians are weighted by the heat that each mode carries, and that of the free path needn't be the product of the other two. These medians follow whichever modes still carry the heat, so more scattering can raise them.", "Branches are counted from the lowest at each wavevector.", "The phonons' mesh has 550 wavevectors, and a listed mode's share of the heat is that of all its equivalent wavevectors together. The modes nearest Γ also stand for the longer waves that the mesh misses, so their shares, and those of the lowest frequencies, depend on the mesh.", "Tunnelling between branches is in the conductivity, and is left out of the shares of the heat and of the medians.", "An element's sites are numbered in the order in which the structure lists them.", "Wavevectors q are in the reciprocal axes of the conventional cell.", "The values leave out spin–orbit coupling."], "structure": {"cell": {"a": 8.738, "b": 10.627, "c": 5.146}, "sites": [["Ca", "4c", 0, 0.107, 0.25], ["Ca", "8g", 0.2194, 0.3889, 0.25], ["Ta", "4c", 0, 0.6918, 0.25], ["N", "4c", 0, 0.874, 0.25], ["N", "8g", 0.2032, 0.6174, 0.25]], "relaxed_in": "r²SCAN", "starting_structure": "a calculated one, made by putting other elements into a structure from the Materials Project or the Crystallography Open Database and relaxing it with the learned potential PET-OMat"}, "values": {"conductivity_W_per_m_K": 5.8, "conductivity_by_axis_W_per_m_K": {"a": 5.0, "b": 5.8, "c": 6.7}, "isotopically_pure_conductivity_W_per_m_K": 5.8, "conductivity_in_100_nm_grains_W_per_m_K": 3.7, "conductivity_by_axis_within_one_100_nm_grain_W_per_m_K": {"a": 3.4, "b": 3.6, "c": 4.2}, "frequency_below_which_heat_is_carried_in_100_nm_grains_cm-1": {"50%": 81, "90%": 263}, "percent_of_heat_by_the_lowest_three_branches_in_100_nm_grains": 50, "lattice_thermal_diffusivity_mm2_per_s": 2.9, "isochoric_heat_capacity_MJ_per_m3_K": 2.01, "heat_carriers": {"median_free_path_nm": 33, "median_speed_km_per_s": 3.1, "median_lifetime_ps": 9.9, "percent_of_heat_capacity_that_carries_half_the_heat": 0.86}, "frequency_below_which_heat_is_carried_cm-1": {"50%": 58, "90%": 191}, "percent_of_heat_by_frequency_cm-1": {"0 to 50": 44, "50 to 100": 34, "100 to 150": 9, "150 to 200": 4, "200 to 250": 2, "250 to 300": 3, "over 300": 4}, "percent_of_heat_by_branch": {"1": 26, "2": 29, "3": 10, "4": 13, "5": 4, "6": 1, "7 to 42": 17}, "modes_that_carry_the_most_heat": [{"branch": 2, "at": "q = (0, 0, 1/11)", "equivalent_wavevectors": 2, "frequency_cm-1": 21, "speed_km_per_s": 3.4, "lifetime_ps": 200, "percent_of_heat": 4.2}, {"branch": 1, "at": "q = (0, 0, 1/11)", "equivalent_wavevectors": 2, "frequency_cm-1": 20, "speed_km_per_s": 3.4, "lifetime_ps": 200, "percent_of_heat": 4.2}, {"branch": 1, "at": "q = (0, 1/5, 0)", "equivalent_wavevectors": 2, "frequency_cm-1": 21, "speed_km_per_s": 3.4, "lifetime_ps": 150, "percent_of_heat": 3.4}, {"branch": 2, "at": "q = (0, 1/5, 0)", "equivalent_wavevectors": 2, "frequency_cm-1": 22, "speed_km_per_s": 3.5, "lifetime_ps": 120, "percent_of_heat": 2.8}, {"branch": 2, "at": "q = (0, 1/5, 1/11)", "equivalent_wavevectors": 4, "frequency_cm-1": 30, "speed_km_per_s": 3.4, "lifetime_ps": 67, "percent_of_heat": 2.6}, {"branch": 2, "at": "q = (1/5, 1/5, 0)", "equivalent_wavevectors": 4, "frequency_cm-1": 33, "speed_km_per_s": 3.2, "lifetime_ps": 65, "percent_of_heat": 2.6}, {"branch": 1, "at": "q = (1/5, 0, 0)", "equivalent_wavevectors": 2, "frequency_cm-1": 26, "speed_km_per_s": 3.2, "lifetime_ps": 94, "percent_of_heat": 2.5}, {"branch": 4, "at": "q = (1/5, 1/5, 1/11)", "equivalent_wavevectors": 8, "frequency_cm-1": 66, "speed_km_per_s": 5.2, "lifetime_ps": 10, "percent_of_heat": 1.8}], "heat_capacity_weighted_anharmonic_linewidth_percent_of_frequency": 1.9, "cubic_forces_at_classical_thermal_displacements_percent_of_harmonic": 16, "four_phonon_percent_of_heat_carrying_phonons_scattering": 9, "tunnelling_percent_of_conductivity": 4}, "ground_state": {"method": "r²SCAN", "program": "dft", "energy_above_hull_meV_per_atom": 17, "magnetic_order": "none"}, "notes_on_the_results": {"notes": ["The conductivity would be 11% higher without four-phonon scattering, and 1% lower in the relaxation-time approximation.", "Our own correction for the longest sound waves, which phono3py's mesh samples poorly, gives 14% of the conductivity.", "The grains' walls are taken to scatter every phonon. The conductivity in grains includes 0.26 W/(m K) of tunnelling, which was calculated again with the walls' scattering added to the modes' widths. The values by axis within one grain include tunnelling.", "Tunnelling isn't calculated again for the mean values without four-phonon scattering and with one isotope of each element, but is held at 0.26 W/(m K).", "By the fitted force constants, the lowest optical mode at Γ is 35 cm⁻¹, with 66% of its kinetic energy on Ca (53% on Ca2 and 12% on Ca1), 18% on Ta and 16% on N (14% on N2); and the lowest mode of the waves that double the cell, at q = (1/2, 1/2, 0), is 55 cm⁻¹, with 44% of its kinetic energy on Ca (31% on Ca2 and 13% on Ca1), 43% on Ta and 13% on N. Under 40 cm⁻¹ the fit can be off by tens of cm⁻¹, and can hide a weak instability. A mode can be low because its atoms are heavy, so these shares needn't show which atom is held most loosely.", "A separate calculation of its harmonic spectrum, by frozen waves, found no imaginary mode at its own wavevectors.", "The remaining notes are on the crystal's structure and ground state.", "At its size, the gap in r²SCAN is typically 20 to 40% too narrow, by our tests, and can be under half the real one."]}, "run_times": {"this_property": ["Drawing of randomly displaced supercells: 2 s on 4 vCPUs (AMD EPYC).", "r²SCAN single point, 92 runs: from 8 s (56 atoms, 6 k-points) to 27 s (70 atoms, 12 k-points) on 16 vCPUs (AMD EPYC), summing to 23 min.", "r²SCAN single point, 12 runs (42 atoms): from 15 s to 21 s (both of those: 2×2×2 k-mesh) on 4 vCPUs (AMD EPYC), summing to 3.7 min.", "r²SCAN DFPT permittivity and Born charges with their ground state (14 atoms, 90 k-points, 250-point k-mesh for the density and further k-points of its own for the field's response): 1.9 min on 16 vCPUs (AMD EPYC).", "phono3py and FourPhonon, phonon Boltzmann transport with three-phonon scattering and randomly sampled four-phonon processes, after a fit of force constants to given forces (14 atoms, 550 three-phonon q-points): 3.8 min on 16 vCPUs (Intel Xeon).", "Together these used 8.0 vCPU-hours."]}}